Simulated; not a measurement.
{"formula": "HfC", "space_group": "Fm-3m", "property": "vacancy", "of": {"defect": "Hf vacancy", "charge": 0}, "method": {"name": "r²SCAN supercell, relaxed in a fixed cell", "program": "dft", "known_error": "In 25 pure metals the vacancy's energy was 0.3 eV from the measured one on average and up to 1.1 eV off; no alloy or metallic compound was checked, and of magnetic compounds only two oxides, whose O vacancies were 0.3 and 0.9 eV too high."}, "notes": ["It is in a supercell of 54 atoms that repeats every 9.8 Å.", "Its cell was run without spin, so no moment was looked for.", "In the compound the chemical potential of Hf is at most its element's, and wherever it is lower, the vacancy costs less by as much.", "The values leave out spin–orbit coupling."], "structure": {"cell": {"a": 4.641}, "sites": [["Hf", "4a", 0, 0, 0], ["C", "4b", 0.5, 0.5, 0.5]], "relaxed_in": "r²SCAN", "starting_structure": "a calculated one from the Materials Project"}, "values": {"formation_energy_with_its_atom_put_in_its_element_eV": 9.26, "the_same_with_no_atom_moved_eV": 10.5, "may_be_far_lower_in_a_larger_supercell": true, "element_as": "hcp Hf (space group P6_3/mmc)", "change_of_net_moment_muB": null}, "ground_state": {"method": "r²SCAN", "program": "dft", "energy_above_hull_meV_per_atom": 0, "magnetic_order": "none"}, "notes_on_the_results": {"notes": ["Relaxing moves the nearest atoms: 6 C by between 1.08 Å inwards and 0.15 Å outwards. That counts only the distance from the site, and the whole move is up to 2.55 Å. The distances that shorten by 0.4 Å or more, to under 3.6 Å, are 2 C–C from 3.28 to 1.35 Å, 1 C–Hf from 4.02 to 2.28 Å, 2 C–Hf from 5.19 to 2.95 Å, 2 C–Hf from 4.02 to 3.52 Å, 1 C–C from 3.28 to 2.65 Å, 1 C–C from 4.64 to 2.85 Å and 1 more, which may include new bonds.", "A learned potential (PET-OMat) gave DFT its first guess. It also pushed the atoms around this vacancy to look for other minima, and the lowest that it reached in that way led DFT to the form that counts. Such a search can miss a still lower one. A further starting structure for DFT had two opposite C inside the vacancy as a dimer, which published calculations find lowest in rock-salt carbides of Ti, Zr, Hf and V, though not of Nb or Ta (Smirnova et al., arXiv:2310.04841). That gave no lower form. In our tests on two such carbides, the dimer fell by 1.6 and 1.9 eV against the symmetric vacancy between supercells of 64 and 216 atoms. So a lone vacancy may cost less than it does here, and dimers in unlike supercells can't be compared closely. Also relaxed: the same site from its first guess, 0.55 eV higher (its largest move is C's 0.11 Å); the same site from a starting structure with a dimer, 0.79 eV higher (its largest move is C's 2.45 Å and its shortest new contact is C–C at 1.53 Å). That comparison is only on the relaxation's coarser k-points."]}, "run_times": {"this_property": ["The learned potential PET-OMat, relaxations of a supercell with a vacancy (53 atoms, 1 defect position): 26 s on 16 vCPUs (Intel Xeon).", "r²SCAN relaxation in a fixed cell, 4 runs (3×3×3 k-mesh): from 20 s (53 atoms, 4 steps) to 75 s (53 atoms, 5 steps) on 16 vCPUs (AMD EPYC), summing to 3.2 min.", "r²SCAN single point, 3 runs: from 4 s (2 atoms, 9×9×9 k-mesh) to 34 s (53 atoms, 3×3×3 k-mesh) on 4 vCPUs (AMD EPYC), summing to 43 s.", "r²SCAN single point (53 atoms, 6×6×6 k-mesh): 4.6 min on 16 vCPUs (AMD EPYC).", "Together these used 2.2 vCPU-hours.", "Its runs, timed or not, include those on the perfect crystal, but not any shared ones behind its element's energy."]}}